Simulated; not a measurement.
{"formula": "K2PdPtO4", "space_group": "Amm2", "property": "magnetic ground state among collinear orders", "method": {"name": "r²SCAN", "program": "dft", "known_error": "On insulators without a U in our tests, it told rightly whether a magnet has a net moment or is an antiferromagnet in 124 of 135, missed measured ordered moments by 0.4 μB on average, and gave an order to 9 of 22 that really have none. Its competing phases and elements may have used any of our builds. Put on one zero, their energies agreed within 0.13 meV per atom in nine of ten, but about one magnetic run in fifty ended in another state."}, "notes": ["The moments are spins alone, and a site's is that within a sphere whose radius is about 0.4 of its atom's shortest bond.", "A label such as O1 counts that element's sites, in the structure's order.", "The values with spin–orbit coupling rest on a further run, with no atom moved and the spins started along c. All the others leave it out.", "The magnetic orders were compared without spin–orbit coupling, which is strong on Pt, and can change which is lowest."], "caution": "Some of these results are doubtful; see the notes after them.", "values": {"magnetic_order": "antiferromagnetic", "kind_of_order_is_decided_in_this_method": true, "net_moment_μB_per_formula_unit": 0.0, "site_moments_μB": {"Pt": [0.49, -0.49], "O1": [0.22, -0.22], "O2": [0.23, -0.23]}, "with_spin_orbit": {"sizes_of_spin_moments_μB": {"Pt": 0.47, "O": 0.21}}, "without_it_on_the_same_k_points": {"sizes_of_spin_moments_μB": {"Pt": 0.49, "O": 0.23}}, "list_of_orders": [{"order": "the ground state's order (spins opposed in all of the Pt–Pt pairs at 4.32 Å, all at 5.95 Å and half at 6.28 Å)", "energy_meV_per_magnetic_atom": -29}, {"order": "spins opposed in none of the Pt–Pt pairs at 4.32 Å, all at 5.95 Å and none at 6.28 Å", "energy_meV_per_magnetic_atom": -26}, {"order": "spins opposed in none of the Pt–Pt pairs at 4.32 Å, all at 5.95 Å and all at 6.28 Å", "energy_meV_per_magnetic_atom": -26}, {"order": "parallel spins (0.2 μB on Pd)", "energy_meV_per_magnetic_atom": 0}]}, "structure": {"cell": {"a": 5.959, "b": 4.318, "c": 11.785}, "sites": [["K", "2a", 0, 0, 0], ["K", "2b", 0.5, 0, 0.4069], ["Pd", "2a", 0, 0, 0.7052], ["Pt", "2b", 0.5, 0, 0.6999], ["O", "4c", 0.2484, 0, 0.5935], ["O", "4c", 0.259, 0, 0.8117]], "relaxed_in": "r²SCAN", "starting_structure": "a calculated one from the Open Quantum Materials Database"}, "ground_state": {"method": "r²SCAN", "program": "dft", "energy_above_hull_meV_per_atom": 54}, "notes_on_the_results": {"notes": ["By their coarse meshes of k-points, the list's energies can be several meV off.", "Spins are opposed in all of the Pt–Pt pairs at 4.32 Å and in all at 5.96 Å. The spins form alternating (111) layers, 3.4 Å apart.", "This is the lowest state found from 11 collinear starts. The list's distances and energies, per Pt, are from rougher runs with fewer k-points, on the structure relaxed from parallel spins. With the two compared states relaxed and with the full k-points, this state lies 28 meV per Pt below parallel spins. The list leaves out further states, from −1.6 up.", "Without a U, the gap in r²SCAN of a compound with moments on an open d shell can be several times too narrow."]}}